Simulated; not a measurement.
{"fragment": "Ta((CH3)3CNH)(NH2)", "formula": "TaC4H12N2", "face": "ε-TaN(10-11)", "about": "Part of a network of reactions for the thermal atomic layer deposition of TaN on itself. The slab was cut from the crystal at rev-vdW-DF2's lattice (a = 5.210, c = 2.913 Å), and is 9.2 Å thick, with its lowest 58% of atoms held and N outermost. In rev-vdW-DF2 it had the lowest surface energy of 12 endings with the film's own formula, of 4 low-index faces that aren't polar, each in its smallest cell. In rev-vdW-DF2's tests of this slab with Cl, CO and an adatom, a finer k-mesh than the energies' moved an energy of adsorption by up to 0.02 eV (0.7%), a wider cell (where the site was the same) by 0.006 eV (0.3%), and more held layers by 0.03 eV (1.1%), where the percentages are of those energies' mean size. Vibrations are taken on a rigid slab, so by the reduced mass the stretch of a bond to one of its N, other than H's, can be a quarter or more too low. The film is taken to be this form of the crystal, though it may grow in another, or be amorphous.", "method": "Plane-wave PAW DFT. rev-vdW-DF2 made the structures and vibrations, from starts that learned potentials proposed, and r²SCAN+rVV10, optB88-vdW and RPBE are single points on those structures. optB88-vdW is close kin to rev-vdW-DF2, so their agreement shows little, and RPBE has no dispersion, so it binds large fragments too weakly. A star marks what is adsorbed. Each fragment is alone in its cell on a clean face, where a film that grows is crowded and rough. Energies are electronic, with no zero-point energy unless they say so. The slab is Ta48N48, with its lowest 56 atoms held, in a cell of 1.12 nm² by 27.5 Å, with a dipole correction. Its k-mesh is 2×2 shifted for structures and 3×3 shifted for energies, which are extrapolated from a Gaussian smearing of 0.2 eV. Each energy had a search for lower electronic states. rev-vdW-DF2's also tested for a magnet, and the other methods have spin only where it found one. Free molecules and solids were relaxed in rev-vdW-DF2 too, in cells and meshes of their own, and each method has one cutoff for them and the slab. Atoms count as bonded within 1.22 times the sum of their covalent radii plus 0.1 Å, and hollows of different stacking aren't told apart. Wavenumbers are with the slab held still, so by the reduced mass the stretch of a bond to one of its atoms is too low, by up to about half where that atom is much the lighter.", "search": "The learned potential PET-MAD relaxed 112 starts, which were made by docking it at random sites. It then tried 96 changes to the lowest. Another learned potential relaxed 144 more starts. DFT relaxed 5 of the proposed structures.", "known_errors": ["Against 9 binding energies of H, O and small molecules on Ru, Rh and Ir, derived from measurements, the mean absolute error was 0.33 eV (29% of the mean size) in rev-vdW-DF2, 0.49 (43%) in r²SCAN+rVV10, 0.33 (29%) in optB88-vdW and 0.29 (25%) in RPBE. In rev-vdW-DF2, all of them were too strong. RPBE's error is mostly that of NH₃ and two alkanes, which it binds too weakly or not at all. In rev-vdW-DF2, 7 differences between them of over 0.2 eV (0.61 on average) were 25% off, and 100% had the right sign. So rev-vdW-DF2 missed our pass mark (0.2 eV and 25%, with differences under 50% off and 85% right in sign). Trends between faces are barely tested. No measured case had a halogen, a precursor or a large ligand, or was on Mo or a compound.", "In all 26 whole reactions that were checked against tabulated enthalpies (of metal halides, carbonyls and RuO₄), all four methods put the way from the gaseous precursor to the film too far uphill, by a mean 1.6 to 1.9 eV a molecule (47% to 57% of the mean size). Their spread doesn't show this error, and how it's shared among the steps is unknown.", "A random 75 early fragments were searched again, about three times as hard and from another seed. In rev-vdW-DF2 that found a state over 0.1 eV lower (3% of a mean formation energy) in 6 of them, by at most 0.8 eV. The larger ones among them had had about 50 to 65 starts on PET-MAD, where later ones have 112."], "first_starts_that_became_something_else_on_PET-MAD": {"Ta((CH3)3CNH)* + NH2*": 2}, "formation_energy_eV": {"reaction": "Ta(solid) + 4 CH4(g) + 2 NH3(g) → Ta((CH3)3CNH)(NH2)* + 5 H2(g)", "rev-vdW-DF2": -0.09, "r²SCAN+rVV10": 0.08, "optB88-vdW": -0.33, "RPBE": 2.18, "range": "2.51 eV, 375% of their mean size (0.41 eV without RPBE)", "signs": "differ"}, "in_rev-vdW-DF2": {"bonded": "Ta to 1 N and 4 Ta; N to 1 Ta (×2)", "bonds_to_the_slab_Å": {"Ta1–N(s)": [2.24], "Ta1–Ta(s)": [2.76, 2.88, 2.96, 3.07], "N15–Ta(s)": [2.23], "N17–Ta(s)": [2.19]}, "own_bonds_Å": {"Ta1–C2": 2.65, "Ta1–H5": 2.26, "C2–C6": 1.54, "C6–C7": 1.53, "C6–C11": 1.53, "Ta1–N15": 2.16, "C6–N15": 1.51, "Ta1–N17": 2.18}, "bader_charge_e": -0.13, "bader_charges_e": {"Ta1": 1.04, "C2": -0.09, "C6": 0.34, "C7": 0.02, "C11": 0.0, "N15": -1.25, "N17": -1.28}, "work_function_eV": {"clean": 4.28, "with_it": 3.03}, "d_band_centre_of_the_bonded_atoms_when_clean_eV": 0.9, "largest_move_of_a_slab_atom_Å": 0.27, "wavenumbers_cm-1": "60 68 79 102 114 153 180 191 209 244 266 310 335 371 381 411 440 473 510 562 597 662 692 731 747 886 899 902 930 1001 1012 1149 1173 1209 1304 1318 1347 1370 1401 1429 1432 1447 1453 1482 1483 2609 2877 2925 2930 2990 2993 2999 3007 3019 3311 3320 3420", "poses_and_their_eV_above_it_on_the_structures_mesh": [["Ta to 1 N and 4 Ta; N to 1 Ta (×2)", 0.0], ["Ta to 2 N and 4 Ta; N to 1 Ta", 0.13], ["Ta to 2 N and 4 Ta; N to 1 Ta", 0.21]], "structure_Å": "Ta1 0.00 0.00 1.16; C2 -1.47 0.91 3.17; H3 -0.72 0.21 3.60; H4 -2.32 0.93 3.88; H5 -1.93 0.49 2.23; C6 -0.88 2.29 2.88; C7 -0.07 2.79 4.09; H8 0.74 2.09 4.34; H9 -0.72 2.90 4.97; H10 0.37 3.78 3.86; C11 -1.99 3.28 2.54; H12 -1.57 4.25 2.25; H13 -2.61 2.90 1.71; H14 -2.65 3.43 3.42; N15 0.06 2.09 1.72; H16 0.97 2.51 1.95; N17 -0.63 -2.04 1.59; H18 -1.61 -2.25 1.82; H19 -0.02 -2.60 2.21; Ta(s) 1.22 0.16 -1.31; Ta(s) -2.13 0.11 -0.76; Ta(s) -0.12 -2.44 -0.50; Ta(s) -0.06 2.62 -0.44; N(s) 1.53 -1.31 0.19"}, "run_times": ["a search for a fragment's poses with the learned potential PET-MAD (115 atoms): 1,087 s on 16 vCPUs (AMD EPYC).", "relaxations with a learned potential, and not DFT (115 atoms): 47 s on one shared H100.", "rev-vdW-DF2 relaxation of a slab, 6 runs (96 to 115 atoms): 72 to 1,241 s each on 16 vCPUs (AMD EPYC, Intel Xeon).", "rev-vdW-DF2 single point on a slab, with a search for lower electronic states, 3 runs (96 to 115 atoms): 88 to 674 s each on 16 vCPUs (AMD EPYC, Intel Xeon).", "r²SCAN+rVV10 single point on a slab, with a search for lower electronic states, 2 runs (96 to 115 atoms): 280 to 1,209 s each on 16 vCPUs (AMD EPYC, Intel Xeon).", "optB88-vdW single point on a slab, with a search for lower electronic states, 2 runs (96 to 115 atoms): 127 to 176 s each on 16 vCPUs (AMD EPYC, Intel Xeon).", "RPBE single point on a slab, with a search for lower electronic states, 2 runs (96 to 115 atoms): 103 to 113 s each on 16 vCPUs (AMD EPYC, Intel Xeon).", "rev-vdW-DF2 force constants of an adsorbate by finite differences in the DFT code, 4 runs (115 atoms): 778 to 1,301 s each on 16 vCPUs (AMD EPYC, Intel Xeon)."]}